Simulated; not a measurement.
{"formula": "HfZr2Ru3", "space_group": "P4/mmm", "property": "orbital make-up of the electronic states", "method": {"name": "r²SCAN, with Löwdin's projections of the states", "program": "our DFT code", "known_error": "In our tests on 61 crystals, our DFT code and VASP agreed within 0.05 eV on a centre and 1 point on a share nine times in ten, but another choice of orbitals often changes a share by 10 to 60% of itself, and typically moves a centre by 0.1 eV, or by 0.3 for an early metal's d and 0.7 for a metal's p."}, "notes": ["Our DFT code projects the states on free atoms' orbitals, made orthogonal by Löwdin's method, and our own script averages over energy, so counts and shares are approximate.", "A shell's centre is the mean energy of the middle 80% of its filled states, over all its element's atoms, and its marks are the means around their 10% and 90% points. Its count includes its share of the bonds, so a formally empty shell has one too.", "Energies are from the Fermi level, and states are counted down to −12 eV, or −17 for Hf 5d and Zr 4d. A shell may have gaps between its marks, so its centre is a mean and needn't be a level. Weight in a distant band can pull a mark far out, and the centre too.", "Densities of states are of both spins, and are converged to about 5%, except beside narrow peaks and in dips. Those at the Fermi level are averaged over about 0.1 eV, so beside a steep edge they take in its tail.", "The rest of the states lies in shells that aren't named, such as most elements' outer s, or in no orbital, as between the atoms. Most metals' empty p shells aren't projected on, so their neighbours' counts and shares take in part of that weight.", "These states are calculated without spin–orbit coupling, which would split Hf 5d."], "values": {"filled_shells": {"Hf 5d": {"electrons_per_atom": 2.8, "centre_eV": -3.07, "lower_mark_eV": -4.7, "upper_mark_eV": -1.2}, "Zr 4d": {"electrons_per_atom": 2.9, "centre_eV": -2.99, "lower_mark_eV": -4.5, "upper_mark_eV": -1.1}, "Ru 4d": {"electrons_per_atom": 7.4, "centre_eV": -2.85, "lower_mark_eV": -4.3, "upper_mark_eV": -1.6}}, "states_at_the_fermi_level_per_eV_per_atom": 0.22, "mean_states_per_eV_per_atom_in_ranges_from_the_fermi_level": {"−1.5 to 0 eV": 0.45, "−0.3 to 0 eV": 0.22, "0 to 0.3 eV": 0.25, "0 to 1.5 eV": 0.9}, "shares_at_the_fermi_level_percent": {"Zr 4d": 36, "Ru 4d": 33, "Hf 5d": 12, "the rest": 19}, "states_at_the_fermi_level_per_eV_per_atom_of_its_element": {"Hf 5d": 0.16, "Zr 4d": 0.24, "Ru 4d": 0.15}}, "structure": {"cell": {"a": 3.25, "c": 9.747}, "sites": [["Hf", "1a", 0, 0, 0], ["Zr", "2g", 0, 0, 0.3327], ["Ru", "1d", 0.5, 0.5, 0.5], ["Ru", "2h", 0.5, 0.5, 0.1646]], "relaxed_in": "r²SCAN", "starting_structure": "a calculated one from the Alexandria database"}, "ground_state": {"method": "r²SCAN", "program": "our DFT code", "energy_above_hull_meV_per_atom": 1, "magnetic_order": "none"}, "notes_on_the_results": {"notes": ["Within 1.5 eV of the Fermi level the density of states, per eV and atom and averaged over about 0.1 eV, is highest (1.41) at the upper end of that range. Within 1.5 eV of the Fermi level it is lowest (0.22) at −0.05 eV."]}, "run_times": {"this_property": ["Our DFT code, r²SCAN single point with density of states (6 atoms, 484 k-points, 2,800-point k-mesh for the density of states): 30 s on 4 vCPUs (AMD EPYC)."]}}